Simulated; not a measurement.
{"formula": "Rb2BiScTe4", "space_group": "P2/m", "property": "electric field gradients and quadrupole couplings", "method": {"name": "r²SCAN+rVV10", "program": "dft", "known_error": "In our tests on 74 crystals, 83 quadrupole couplings of various elements lay typically 10% from the measured ones, and within 25% four times in five, though small ones can be far off."}, "notes": ["The gradients are for atoms at rest. Vzz is the tensor's principal value of largest size. A coupling is the size of eQVzz/h, for the isotope's tabulated quadrupole moment Q (Stone, IAEA, INDC(NDS)-0833, 2021, and for Bi arXiv:2503.19488). A site's number counts its element's sites in the structure's order. The gradients are calculated with harder PAW data than usual, which can change the gradients at elements other than Bi by about a tenth.", "Spin–orbit coupling is left out, which can move the gradients at and beside Bi and Te. In our tests it moved some heavy elements' by next to nothing, and Bi's in Bi₂Se₃ by over half.", "The remaining notes are on the crystal's structure and ground state.", "Without spin–orbit coupling, the gap in r²SCAN+rVV10 of a compound of Pb, Bi or Po can be far wider than the real one, as it is in PbTe and Bi₂Te₃.", "With spin–orbit coupling a gap in r²SCAN+rVV10 is usually too narrow, so it needn't be nearer the real one than the gap without."], "caution": "Some of these results are doubtful; see the notes after them.", "structure": {"cell": {"a": 7.75, "b": 4.424, "c": 8.776, "beta": 106.65}, "sites": [["Rb", "1a", 0, 0, 0], ["Rb", "1e", 0.5, 0.5, 0], ["Bi", "1f", 0, 0.5, 0.5], ["Sc", "1g", 0.5, 0, 0.5], ["Te", "2m", 0.2492, 0, 0.7001], ["Te", "2n", 0.2825, 0.5, 0.3065]], "relaxed_in": "r²SCAN+rVV10", "starting_structure": "a calculated one from the Alexandria database"}, "values": {"sites": {"Rb1": {"Vzz_1e21_V_per_m2": -3.58, "asymmetry": 0.16, "isotope": "87Rb", "quadrupole_coupling_size_MHz": 11.6, "highest_NQR_line_MHz": 5.81}, "Rb2": {"Vzz_1e21_V_per_m2": -3.9, "asymmetry": 0.01, "isotope": "87Rb", "quadrupole_coupling_size_MHz": 12.6, "highest_NQR_line_MHz": 6.3}, "Bi": {"Vzz_1e21_V_per_m2": 5.22, "asymmetry": 0.53, "Vzz_axis": "at 54° to its shortest bond (to Te)", "isotope": "209Bi", "quadrupole_coupling_size_MHz": 53.3, "highest_NQR_line_MHz": 8.67}, "Sc": {"Vzz_1e21_V_per_m2": -0.5, "asymmetry": 0.93, "isotope": "45Sc", "quadrupole_coupling_size_MHz": 2.65, "highest_NQR_line_MHz": 0.515}, "Te1": {"Vzz_1e21_V_per_m2": -16.5, "asymmetry": 0.03}, "Te2": {"Vzz_1e21_V_per_m2": 16.4, "asymmetry": 0.26}}}, "ground_state": {"method": "r²SCAN+rVV10", "program": "dft", "energy_above_hull_meV_per_atom": 7, "magnetic_order": "none"}, "notes_on_the_results": {"notes": ["By Löwdin's projections, Bi's p orbital along the axis of Vzz holds 0.81 electrons, and the two across it 0.84 each on average. These counts move charge from anions to cations, so they compare only between sites with like neighbours, and to about 0.03 electron. In our tests an imbalance of under 0.2 electron followed the gradient poorly.", "Where the asymmetry is near 1, Vzz's sign and axis say little."]}, "run_times": {"this_property": ["r²SCAN+rVV10 single point with electric field gradients (8 atoms, 140 k-points, 800 eV cutoff): 42 s on 4 vCPUs (AMD EPYC).", "r²SCAN+rVV10 single point (8 atoms, 140 k-points): 22 s on 4 vCPUs (AMD EPYC).", "Together these used 4.3 vCPU-minutes."]}}